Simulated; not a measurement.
{"material": "amorphous Ti₀.₆Si₀.₄O₁.₄₅N₀.₃₆ on GaN", "family": "amorphous insulators on GaN and silicon carbide", "design": {"channel": "GaN", "host": "Ti", "guest": "Si", "share": 0.4, "nitrogen": 0.2}, "what": "one periodic stack of amorphous Ti₀.₆Si₀.₄O₁.₄₅N₀.₃₆ and GaN(0001), with two interfaces", "formula": "Ga120Ti24H18N136O65Si16", "method": "Quenched from the melt with the learned potential PET-MAD, and partly relaxed in r²SCAN with the channel's inner planes held. The barriers use this stack's line-up, HSE06 edges for the channel, and dielectric-dependent PBE0 edges for the vibrating glass. The channel is two mirrored halves, whose backs are capped with hydrogen and face each other across a gap.", "check_against_measurements": {"summary": "Barriers for holes were compared with 18 photoemission values from three groups, mostly of simple oxides on GaN. A change of insulator within one group's values was 0.63 eV off, against 1.03 eV for predicting no change, but among the metal oxides alone it was hardly better than predicting no change. Barriers for electrons failed the same check (1.6 eV off, no better than no change), and oxynitrides, the interface's own dipole and the other properties are unchecked.", "properties": {"barrier for holes": {"bar": "missed, with an error in a change of 0.63 eV, where 0.5 was allowed and predicting no change gives 1.03", "least_change_taken_as_resolved": "0.65 eV"}}, "failed": {"barrier for electrons": "an error in a change of 1.63 eV, against a bar of 0.50 and 1.60 for predicting no change"}}, "known_limit": "Against 12 measured cases on GaN and SiC, ten of this method's conduction edges were within about 0.8 eV, as often high as low. MgO's was about 3 eV too low, and that of an oxide of Al and Ti 1.5 eV too high. So a change in the barrier for electrons between insulators was no better than predicting none.", "caveats": ["By our own rule, a cell is partly crystallised if its cations' strongest Bragg peak is over half a perfect crystal's. Glassy ones have 0.15 to 0.4 of it, and some lie between.", "The hybrid's gaps of these glasses can miss those of real films by about 2 eV either way. Silica's is 9.9 eV against a measured 8.9 (Afanas'ev and Stesmans, 2000), and MgO's barriers on GaN are 2.3 eV for holes and 0.1 for electrons, against a measured 1.2 and 2.8 (Supardan and colleagues, 2019)."], "against_photoemission": "This very pair wasn't compared. In the check's TiO₂ on GaN, the insulator's conduction edge over the channel's valence edge is 0.53 eV above one group's measured value, and the barrier for holes is 0.34 eV above one group's measured value. Nitrogen moves the valence edge, and this design may miss by another amount.", "quench_ps": 13.8, "partly_crystallised": false, "strongest_bragg_peak_of_the_cations": 0.206, "barriers_ev": {"electrons": 0.72, "holes": 0.847}, "r2scan_gap_at_one_k_point_ev": 2.155, "largest_force_left_ev_angstrom": 0.135, "structure_from_learned_potential": {"lattice_angstrom": [[9.567, 5.524, 0.0], [-9.567, 5.524, 0.0], [0.0, 0.0, 46.938]], "sites_fractional": [["Ga", 0.9983, 0.5019, 0.6006], ["Ga", 0.1592, 0.8352, 0.597], ["Ga", 0.996, 0.002, 0.5985], ["Ga", 0.1624, 0.3337, 0.5978], ["Ga", 0.3297, 0.6685, 0.5975], ["Ga", 0.3315, 0.1663, 0.596], ["Ga", 0.5001, 0.5019, 0.5972], ["Ga", 0.661, 0.8334, 0.5963], ["Ga", 0.4924, 0.998, 0.5973], ["Ga", 0.6663, 0.3329, 0.5965], ["Ga", 0.8279, 0.6689, 0.5978], ["Ga", 0.8297, 0.1657, 0.5986], ["N", 0.1615, 0.668, 0.5846], ["N", 0.3281, 0.0005, 0.5824], ["N", 0.165, 0.1685, 0.5846], ["N", 0.3318, 0.4991, 0.5848], ["N", 0.4941, 0.833, 0.5835], ["N", 0.4984, 0.3343, 0.5839], ["N", 0.6625, 0.6665, 0.5833], ["N", 0.8287, 0.9998, 0.584], ["N", 0.6627, 0.1636, 0.5841], ["N", 0.8332, 0.5036, 0.5848], ["N", 0.9922, 0.8347, 0.5833], ["N", 0.9975, 0.3352, 0.5841], ["Ga", 0.1653, 0.6664, 0.5429], ["Ga", 0.3327, 0.9997, 0.5417], ["Ga", 0.1661, 0.1667, 0.5426], ["Ga", 0.333, 0.4996, 0.5427], ["Ga", 0.4989, 0.8332, 0.5422], ["Ga", 0.4999, 0.3335, 0.5421], ["Ga", 0.6667, 0.6666, 0.5421], ["Ga", 0.833, 0.0002, 0.5426], ["Ga", 0.6664, 0.1656, 0.5425], ["Ga", 0.8344, 0.5011, 0.5429], ["Ga", 0.999, 0.8337, 0.5423], ["Ga", 0.9995, 0.3339, 0.5428], ["N", 0.0, 0.5, 0.5288], ["N", 0.1667, 0.8333, 0.5288], ["N", 0.0, 0.0, 0.5288], ["N", 0.1667, 0.3333, 0.5288], ["N", 0.3333, 0.6667, 0.5288], ["N", 0.3333, 0.1667, 0.5288], ["N", 0.5, 0.5, 0.5288], ["N", 0.6667, 0.8333, 0.5288], ["N", 0.5, 0.0, 0.5288], ["N", 0.6667, 0.3333, 0.5288], ["N", 0.8333, 0.6667, 0.5288], ["N", 0.8333, 0.1667, 0.5288], ["Ga", 0.0, 0.5, 0.4871], ["Ga", 0.1667, 0.8333, 0.4871], ["Ga", 0.0, 0.0, 0.4871], ["Ga", 0.1667, 0.3333, 0.4871], ["Ga", 0.3333, 0.6667, 0.4871], ["Ga", 0.3333, 0.1667, 0.4871], ["Ga", 0.5, 0.5, 0.4871], ["Ga", 0.6667, 0.8333, 0.4871], ["Ga", 0.5, 0.0, 0.4871], ["Ga", 0.6667, 0.3333, 0.4871], ["Ga", 0.8333, 0.6667, 0.4871], ["Ga", 0.8333, 0.1667, 0.4871], ["N", 0.1667, 0.6667, 0.4735], ["N", 0.3333, 1.0, 0.4735], ["N", 0.1667, 0.1667, 0.4735], ["N", 0.3333, 0.5, 0.4735], ["N", 0.5, 0.8333, 0.4735], ["N", 0.5, 0.3333, 0.4735], ["N", 0.6667, 0.6667, 0.4735], ["N", 0.8333, 1.0, 0.4735], ["N", 0.6667, 0.1667, 0.4735], ["N", 0.8333, 0.5, 0.4735], ["N", 0.0, 0.8333, 0.4735], ["N", 1.0, 0.3333, 0.4735], ["Ga", 0.1667, 0.6667, 0.4318], ["Ga", 0.3333, 1.0, 0.4318], ["Ga", 0.1667, 0.1667, 0.4318], ["Ga", 0.3333, 0.5, 0.4318], ["Ga", 0.5, 0.8333, 0.4318], ["Ga", 0.5, 0.3333, 0.4318], ["Ga", 0.6667, 0.6667, 0.4318], ["Ga", 0.8333, 1.0, 0.4318], ["Ga", 0.6667, 0.1667, 0.4318], ["Ga", 0.8333, 0.5, 0.4318], ["Ga", 0.0, 0.8333, 0.4318], ["Ga", 1.0, 0.3333, 0.4318], ["N", 0.0, 0.5, 0.4181], ["N", 0.1667, 0.8333, 0.4181], ["N", 0.0, 0.0, 0.4181], ["N", 0.1667, 0.3333, 0.4181], ["N", 0.3333, 0.6667, 0.4181], ["N", 0.3333, 0.1667, 0.4181], ["N", 0.5, 0.5, 0.4181], ["N", 0.6667, 0.8333, 0.4181], ["N", 0.5, 0.0, 0.4181], ["N", 0.6667, 0.3333, 0.4181], ["N", 0.8333, 0.6667, 0.4181], ["N", 0.8333, 0.1667, 0.4181], ["Ga", 0.0, 0.5, 0.3764], ["Ga", 0.1667, 0.8333, 0.3764], ["Ga", 0.0, 0.0, 0.3764], ["Ga", 0.1667, 0.3333, 0.3764], ["Ga", 0.3333, 0.6667, 0.3764], ["Ga", 0.3333, 0.1667, 0.3764], ["Ga", 0.5, 0.5, 0.3764], ["Ga", 0.6667, 0.8333, 0.3764], ["Ga", 0.5, 0.0, 0.3764], ["Ga", 0.6667, 0.3333, 0.3764], ["Ga", 0.8333, 0.6667, 0.3764], ["Ga", 0.8333, 0.1667, 0.3764], ["N", 0.1667, 0.6667, 0.3628], ["N", 0.3333, 1.0, 0.3628], ["N", 0.1667, 0.1667, 0.3628], ["N", 0.3333, 0.5, 0.3628], ["N", 0.5, 0.8333, 0.3628], ["N", 0.5, 0.3333, 0.3628], ["N", 0.6667, 0.6667, 0.3628], ["N", 0.8333, 1.0, 0.3628], ["N", 0.6667, 0.1667, 0.3628], ["N", 0.8333, 0.5, 0.3628], ["N", 0.0, 0.8333, 0.3628], ["N", 1.0, 0.3333, 0.3628], ["H", 0.3333, 1.0, 0.3411], ["H", 0.1667, 0.1667, 0.3411], ["H", 0.3333, 0.5, 0.3411], ["H", 0.5, 0.8333, 0.3411], ["H", 0.6667, 0.6667, 0.3411], ["H", 0.6667, 0.1667, 0.3411], ["H", 0.8333, 0.5, 0.3411], ["H", 0.0, 0.8333, 0.3411], ["H", 1.0, 0.3333, 0.3411], ["Ga", 0.0113, 0.5016, 0.9964], ["Ga", 0.1669, 0.8392, 0.0015], ["Ga", 0.0003, 0.0047, 0.0014], ["Ga", 0.1701, 0.3483, 0.998], ["Ga", 0.3207, 0.6553, 0.0008], ["Ga", 0.3358, 0.173, 0.001], ["Ga", 0.501, 0.5015, 0.0025], ["Ga", 0.6627, 0.8271, 0.9947], ["Ga", 0.5004, 0.0004, 0.0003], ["Ga", 0.6684, 0.3354, 0.0038], ["Ga", 0.8381, 0.67, 0.9997], ["Ga", 0.8288, 0.164, 0.001], ["N", 0.1631, 0.6739, 0.0147], ["N", 0.3363, 0.0051, 0.0131], ["N", 0.1677, 0.173, 0.0131], ["N", 0.3367, 0.4993, 0.0161], ["N", 0.4949, 0.8271, 0.0112], ["N", 0.5028, 0.3366, 0.0153], ["N", 0.6698, 0.6698, 0.0123], ["N", 0.8269, 0.9954, 0.0125], ["N", 0.665, 0.1645, 0.0152], ["N", 0.8412, 0.5039, 0.0126], ["N", 0.0009, 0.839, 0.0148], ["N", 0.996, 0.33, 0.0129], ["Ga", 0.1656, 0.6671, 0.0555], ["Ga", 0.334, 0.0007, 0.0552], ["Ga", 0.1668, 0.1682, 0.0549], ["Ga", 0.3329, 0.4992, 0.0563], ["Ga", 0.4998, 0.8317, 0.054], ["Ga", 0.5001, 0.3338, 0.0563], ["Ga", 0.6677, 0.6682, 0.0546], ["Ga", 0.8317, 0.9986, 0.0546], ["Ga", 0.6667, 0.1659, 0.0561], ["Ga", 0.8364, 0.5018, 0.0546], ["Ga", 0.0002, 0.834, 0.0557], ["Ga", 0.0, 0.3336, 0.0547], ["N", 0.0, 0.5, 0.069], ["N", 0.1667, 0.8333, 0.069], ["N", 0.0, 0.0, 0.069], ["N", 0.1667, 0.3333, 0.069], ["N", 0.3333, 0.6667, 0.069], ["N", 0.3333, 0.1667, 0.069], ["N", 0.5, 0.5, 0.069], ["N", 0.6667, 0.8333, 0.069], ["N", 0.5, 0.0, 0.069], ["N", 0.6667, 0.3333, 0.069], ["N", 0.8333, 0.6667, 0.069], ["N", 0.8333, 0.1667, 0.069], ["Ga", 0.0, 0.5, 0.1107], ["Ga", 0.1667, 0.8333, 0.1107], ["Ga", 0.0, 0.0, 0.1107], ["Ga", 0.1667, 0.3333, 0.1107], ["Ga", 0.3333, 0.6667, 0.1107], ["Ga", 0.3333, 0.1667, 0.1107], ["Ga", 0.5, 0.5, 0.1107], ["Ga", 0.6667, 0.8333, 0.1107], ["Ga", 0.5, 0.0, 0.1107], ["Ga", 0.6667, 0.3333, 0.1107], ["Ga", 0.8333, 0.6667, 0.1107], ["Ga", 0.8333, 0.1667, 0.1107], ["N", 0.1667, 0.6667, 0.1243], ["N", 0.3333, 1.0, 0.1243], ["N", 0.1667, 0.1667, 0.1243], ["N", 0.3333, 0.5, 0.1243], ["N", 0.5, 0.8333, 0.1243], ["N", 0.5, 0.3333, 0.1243], ["N", 0.6667, 0.6667, 0.1243], ["N", 0.8333, 1.0, 0.1243], ["N", 0.6667, 0.1667, 0.1243], ["N", 0.8333, 0.5, 0.1243], ["N", 0.0, 0.8333, 0.1243], ["N", 1.0, 0.3333, 0.1243], ["Ga", 0.1667, 0.6667, 0.166], ["Ga", 0.3333, 1.0, 0.166], ["Ga", 0.1667, 0.1667, 0.166], ["Ga", 0.3333, 0.5, 0.166], ["Ga", 0.5, 0.8333, 0.166], ["Ga", 0.5, 0.3333, 0.166], ["Ga", 0.6667, 0.6667, 0.166], ["Ga", 0.8333, 1.0, 0.166], ["Ga", 0.6667, 0.1667, 0.166], ["Ga", 0.8333, 0.5, 0.166], ["Ga", 0.0, 0.8333, 0.166], ["Ga", 1.0, 0.3333, 0.166], ["N", 0.0, 0.5, 0.1796], ["N", 0.1667, 0.8333, 0.1796], ["N", 0.0, 0.0, 0.1796], ["N", 0.1667, 0.3333, 0.1796], ["N", 0.3333, 0.6667, 0.1796], ["N", 0.3333, 0.1667, 0.1796], ["N", 0.5, 0.5, 0.1796], ["N", 0.6667, 0.8333, 0.1796], ["N", 0.5, 0.0, 0.1796], ["N", 0.6667, 0.3333, 0.1796], ["N", 0.8333, 0.6667, 0.1796], ["N", 0.8333, 0.1667, 0.1796], ["Ga", 0.0, 0.5, 0.2213], ["Ga", 0.1667, 0.8333, 0.2213], ["Ga", 0.0, 0.0, 0.2213], ["Ga", 0.1667, 0.3333, 0.2213], ["Ga", 0.3333, 0.6667, 0.2213], ["Ga", 0.3333, 0.1667, 0.2213], ["Ga", 0.5, 0.5, 0.2213], ["Ga", 0.6667, 0.8333, 0.2213], ["Ga", 0.5, 0.0, 0.2213], ["Ga", 0.6667, 0.3333, 0.2213], ["Ga", 0.8333, 0.6667, 0.2213], ["Ga", 0.8333, 0.1667, 0.2213], ["N", 0.1667, 0.6667, 0.235], ["N", 0.3333, 1.0, 0.235], ["N", 0.1667, 0.1667, 0.235], ["N", 0.3333, 0.5, 0.235], ["N", 0.5, 0.8333, 0.235], ["N", 0.5, 0.3333, 0.235], ["N", 0.6667, 0.6667, 0.235], ["N", 0.8333, 1.0, 0.235], ["N", 0.6667, 0.1667, 0.235], ["N", 0.8333, 0.5, 0.235], ["N", 0.0, 0.8333, 0.235], ["N", 1.0, 0.3333, 0.235], ["H", 0.3333, 1.0, 0.2567], ["H", 0.1667, 0.1667, 0.2567], ["H", 0.3333, 0.5, 0.2567], ["H", 0.5, 0.8333, 0.2567], ["H", 0.6667, 0.6667, 0.2567], ["H", 0.6667, 0.1667, 0.2567], ["H", 0.8333, 0.5, 0.2567], ["H", 0.0, 0.8333, 0.2567], ["H", 1.0, 0.3333, 0.2567], ["N", 0.993, 0.0214, 0.6392], ["O", 0.7818, 0.3093, 0.6924], ["O", 0.8346, 0.1751, 0.8692], ["O", 0.7536, 0.8087, 0.6858], ["O", 0.9357, 0.4465, 0.954], ["O", 0.3663, 0.6622, 0.8494], ["Si", 0.9889, 0.1645, 0.651], ["O", 0.5286, 0.0218, 0.9605], ["N", 0.6588, 0.979, 0.91], ["O", 0.1574, 0.2714, 0.9582], ["Si", 0.6558, 0.008, 0.9461], ["N", 0.5441, 0.8134, 0.791], ["Ti", 0.4942, 0.6329, 0.7764], ["O", 0.6365, 0.3128, 0.7382], ["O", 0.5222, 0.6895, 0.9019], ["Si", 0.5135, 0.1729, 0.754], ["Si", 0.2039, 0.7527, 0.7539], ["O", 0.4398, 0.9732, 0.6347], ["Si", 0.3051, 0.2852, 0.8515], ["Ti", 0.3665, 0.5573, 0.8843], ["Ti", 0.7441, 0.8576, 0.722], ["O", 0.5928, 0.3915, 0.689], ["O", 0.1835, 0.2539, 0.7652], ["O", 0.837, 0.7377, 0.7414], ["O", 0.8681, 0.709, 0.9613], ["O", 0.9955, 0.8267, 0.6915], ["O", 0.8488, 0.5525, 0.7126], ["N", 0.1513, 0.8767, 0.6357], ["O", 0.3606, 0.164, 0.6373], ["Ti", 0.5035, 0.8271, 0.8287], ["O", 0.9915, 0.9876, 0.9607], ["N", 0.0084, 0.3127, 0.9162], ["N", 0.9932, 0.4803, 0.6418], ["O", 0.3042, 0.1324, 0.8562], ["O", 0.1336, 0.1932, 0.8557], ["O", 0.1307, 0.0667, 0.8095], ["Ti", 0.0139, 0.2528, 0.8797], ["Si", 0.7883, 0.3047, 0.9467], ["Si", 0.654, 0.8215, 0.9177], ["O", 0.3034, 0.5394, 0.7983], ["N", 0.1921, 0.5269, 0.973], ["O", 0.3142, 0.9958, 0.6809], ["Si", 0.0029, 0.8492, 0.9503], ["O", 0.2819, 0.8547, 0.8815], ["Ti", 0.5261, 0.3383, 0.653], ["O", 0.1352, 0.3164, 0.6391], ["O", 0.5559, 0.0957, 0.871], ["O", 0.79, 0.8218, 0.904], ["Ti", 0.367, 0.6384, 0.7149], ["Ti", 0.3759, 0.9965, 0.8582], ["O", 0.8516, 0.5008, 0.7826], ["Si", 0.1085, 0.7866, 0.8109], ["Ti", 0.1585, 0.4102, 0.7644], ["Ti", 0.219, 0.8592, 0.9179], ["O", 0.1461, 0.4308, 0.8626], ["N", 0.6316, 0.6005, 0.7888], ["Si", 0.9526, 0.9197, 0.8954], ["N", 0.3571, 0.7831, 0.7391], ["Si", 0.717, 0.3923, 0.709], ["O", 0.3679, 0.0384, 0.9207], ["N", 0.6548, 0.8541, 0.9542], ["Si", 0.9994, 0.5168, 0.7908], ["Ti", 0.1952, 0.5356, 0.8283], ["O", 0.3959, 0.4197, 0.8706], ["Si", 0.3157, 0.995, 0.6468], ["Ti", 0.5036, 0.2046, 0.9341], ["Ti", 0.0461, 0.1681, 0.7222], ["Ti", 0.3569, 0.3599, 0.9419], ["Ti", 0.1332, 0.5064, 0.9368], ["N", 0.0884, 0.6254, 0.8194], ["O", 0.6895, 0.249, 0.9186], ["O", 0.6136, 0.7947, 0.6342], ["O", 0.8233, 0.7056, 0.6371], ["O", 0.6448, 0.9275, 0.8536], ["O", 0.9097, 0.0089, 0.7351], ["O", 0.5722, 0.7257, 0.7409], ["N", 0.6687, 0.3287, 0.637], ["O", 0.3716, 0.2126, 0.9623], ["O", 0.1703, 0.9006, 0.8369], ["Si", 0.9453, 0.7203, 0.7191], ["O", 0.4649, 0.3272, 0.9166], ["O", 0.2184, 0.8376, 0.784], ["O", 0.5262, 0.4965, 0.6379], ["O", 0.3842, 0.0707, 0.7336], ["O", 0.6613, 0.9644, 0.7238], ["O", 0.2066, 0.5527, 0.6943], ["O", 0.2928, 0.621, 0.6353], ["O", 0.0376, 0.3252, 0.7372], ["O", 0.9935, 0.083, 0.9042], ["O", 0.4703, 0.4971, 0.9633], ["O", 0.5702, 0.0748, 0.7668], ["Ti", 0.619, 0.686, 0.6598], ["O", 0.9863, 0.9313, 0.8617], ["Ti", 0.9824, 0.855, 0.6528], ["Ti", 0.8224, 0.3202, 0.6543], ["N", 0.0455, 0.8653, 0.9147], ["O", 0.1497, 0.8582, 0.9619], ["O", 0.1085, 0.582, 0.7626], ["O", 0.957, 0.7654, 0.8017], ["O", 0.1919, 0.6813, 0.9242], ["Ti", 0.8047, 0.6455, 0.7788], ["Si", 0.1266, 0.027, 0.843], ["Si", 0.6742, 0.0509, 0.8769], ["O", 0.4359, 0.2145, 0.7784], ["O", 0.0038, 0.1868, 0.6853], ["O", 0.3442, 0.3315, 0.819], ["O", 0.4193, 0.9292, 0.8275], ["N", 0.8476, 0.1755, 0.6391], ["N", 0.1094, 0.7935, 0.7323], ["Ti", 0.9893, 0.1698, 0.9393], ["O", 0.2806, 0.4708, 0.9176], ["N", 0.8116, 0.1604, 0.9583], ["Ti", 0.1598, 0.4973, 0.6565], ["O", 0.3309, 0.5147, 0.745], ["Ti", 0.2252, 0.9833, 0.7137], ["Ti", 0.5401, 0.9034, 0.7541], ["Ti", 0.2761, 0.2068, 0.7898], ["O", 0.4797, 0.645, 0.6854], ["O", 0.1778, 0.1165, 0.7148], ["O", 0.6641, 0.3148, 0.9649], ["O", 0.0332, 0.3912, 0.7984]]}, "structure_after_r2scan": {"lattice_angstrom": [[9.567, 5.524, 0.0], [-9.567, 5.524, 0.0], [0.0, 0.0, 46.938]], "sites_fractional": [["Ga", 0.0, 0.4998, 0.6005], ["Ga", 0.1613, 0.8355, 0.5978], ["Ga", 0.9968, 0.0005, 0.5985], ["Ga", 0.1631, 0.3323, 0.5976], ["Ga", 0.3305, 0.6666, 0.5976], ["Ga", 0.3329, 0.1652, 0.5967], ["Ga", 0.5016, 0.5007, 0.5972], ["Ga", 0.6626, 0.8323, 0.5965], ["Ga", 0.4936, 0.9967, 0.5973], ["Ga", 0.6678, 0.3318, 0.5962], ["Ga", 0.8304, 0.6681, 0.5977], ["Ga", 0.8306, 0.1645, 0.5978], ["N", 0.1631, 0.6676, 0.585], ["N", 0.3295, 0.0001, 0.5826], ["N", 0.1668, 0.1675, 0.5847], ["N", 0.3328, 0.4977, 0.5848], ["N", 0.4954, 0.8315, 0.5837], ["N", 0.4994, 0.3331, 0.584], ["N", 0.6643, 0.6655, 0.5834], ["N", 0.8298, 0.9982, 0.5838], ["N", 0.6634, 0.1624, 0.5838], ["N", 0.8352, 0.5027, 0.5848], ["N", 0.9947, 0.8342, 0.5835], ["N", 0.999, 0.3344, 0.5838], ["Ga", 0.1654, 0.6666, 0.5431], ["Ga", 0.3327, 0.9998, 0.5419], ["Ga", 0.1665, 0.1667, 0.5427], ["Ga", 0.3332, 0.4995, 0.5427], ["Ga", 0.4992, 0.8332, 0.5423], ["Ga", 0.4998, 0.3332, 0.5423], ["Ga", 0.6669, 0.6666, 0.5422], ["Ga", 0.8332, 0.0, 0.5425], ["Ga", 0.6663, 0.1655, 0.5424], ["Ga", 0.8349, 0.5012, 0.5429], ["Ga", 0.9994, 0.8337, 0.5425], ["Ga", 0.9998, 0.3341, 0.5427], ["N", 0.0, 0.5, 0.5288], ["N", 0.1667, 0.8333, 0.5288], ["N", 0.0, 0.0, 0.5288], ["N", 0.1667, 0.3333, 0.5288], ["N", 0.3333, 0.6667, 0.5288], ["N", 0.3333, 0.1667, 0.5288], ["N", 0.5, 0.5, 0.5288], ["N", 0.6667, 0.8333, 0.5288], ["N", 0.5, 0.0, 0.5288], ["N", 0.6667, 0.3333, 0.5288], ["N", 0.8333, 0.6667, 0.5288], ["N", 0.8333, 0.1667, 0.5288], ["Ga", 0.0, 0.5, 0.4871], ["Ga", 0.1667, 0.8333, 0.4871], ["Ga", 0.0, 0.0, 0.4871], ["Ga", 0.1667, 0.3333, 0.4871], ["Ga", 0.3333, 0.6667, 0.4871], ["Ga", 0.3333, 0.1667, 0.4871], ["Ga", 0.5, 0.5, 0.4871], ["Ga", 0.6667, 0.8333, 0.4871], ["Ga", 0.5, 0.0, 0.4871], ["Ga", 0.6667, 0.3333, 0.4871], ["Ga", 0.8333, 0.6667, 0.4871], ["Ga", 0.8333, 0.1667, 0.4871], ["N", 0.1667, 0.6667, 0.4735], ["N", 0.3333, 1.0, 0.4735], ["N", 0.1667, 0.1667, 0.4735], ["N", 0.3333, 0.5, 0.4735], ["N", 0.5, 0.8333, 0.4735], ["N", 0.5, 0.3333, 0.4735], ["N", 0.6667, 0.6667, 0.4735], ["N", 0.8333, 1.0, 0.4735], ["N", 0.6667, 0.1667, 0.4735], ["N", 0.8333, 0.5, 0.4735], ["N", 0.0, 0.8333, 0.4735], ["N", 1.0, 0.3333, 0.4735], ["Ga", 0.1667, 0.6667, 0.4318], ["Ga", 0.3333, 1.0, 0.4318], ["Ga", 0.1667, 0.1667, 0.4318], ["Ga", 0.3333, 0.5, 0.4318], ["Ga", 0.5, 0.8333, 0.4318], ["Ga", 0.5, 0.3333, 0.4318], ["Ga", 0.6667, 0.6667, 0.4318], ["Ga", 0.8333, 1.0, 0.4318], ["Ga", 0.6667, 0.1667, 0.4318], ["Ga", 0.8333, 0.5, 0.4318], ["Ga", 0.0, 0.8333, 0.4318], ["Ga", 1.0, 0.3333, 0.4318], ["N", 0.0, 0.5, 0.4181], ["N", 0.1667, 0.8333, 0.4181], ["N", 0.0, 0.0, 0.4181], ["N", 0.1667, 0.3333, 0.4181], ["N", 0.3333, 0.6667, 0.4181], ["N", 0.3333, 0.1667, 0.4181], ["N", 0.5, 0.5, 0.4181], ["N", 0.6667, 0.8333, 0.4181], ["N", 0.5, 0.0, 0.4181], ["N", 0.6667, 0.3333, 0.4181], ["N", 0.8333, 0.6667, 0.4181], ["N", 0.8333, 0.1667, 0.4181], ["Ga", 0.0, 0.5, 0.3764], ["Ga", 0.1667, 0.8333, 0.3764], ["Ga", 0.0, 0.0, 0.3764], ["Ga", 0.1667, 0.3333, 0.3764], ["Ga", 0.3333, 0.6667, 0.3764], ["Ga", 0.3333, 0.1667, 0.3764], ["Ga", 0.5, 0.5, 0.3764], ["Ga", 0.6667, 0.8333, 0.3764], ["Ga", 0.5, 0.0, 0.3764], ["Ga", 0.6667, 0.3333, 0.3764], ["Ga", 0.8333, 0.6667, 0.3764], ["Ga", 0.8333, 0.1667, 0.3764], ["N", 0.1667, 0.6667, 0.3628], ["N", 0.3333, 1.0, 0.3628], ["N", 0.1667, 0.1667, 0.3628], ["N", 0.3333, 0.5, 0.3628], ["N", 0.5, 0.8333, 0.3628], ["N", 0.5, 0.3333, 0.3628], ["N", 0.6667, 0.6667, 0.3628], ["N", 0.8333, 1.0, 0.3628], ["N", 0.6667, 0.1667, 0.3628], ["N", 0.8333, 0.5, 0.3628], ["N", 0.0, 0.8333, 0.3628], ["N", 1.0, 0.3333, 0.3628], ["H", 0.3333, 1.0, 0.3411], ["H", 0.1667, 0.1667, 0.3411], ["H", 0.3333, 0.5, 0.3411], ["H", 0.5, 0.8333, 0.3411], ["H", 0.6667, 0.6667, 0.3411], ["H", 0.6667, 0.1667, 0.3411], ["H", 0.8333, 0.5, 0.3411], ["H", 0.0, 0.8333, 0.3411], ["H", 1.0, 0.3333, 0.3411], ["Ga", 0.0127, 0.4999, 0.9962], ["Ga", 0.1701, 0.8384, 0.0016], ["Ga", 0.0028, 0.0032, 0.0012], ["Ga", 0.1728, 0.3475, 0.9979], ["Ga", 0.3237, 0.6544, 0.0007], ["Ga", 0.3383, 0.1718, 0.001], ["Ga", 0.5038, 0.5008, 0.0026], ["Ga", 0.6659, 0.8269, 0.9951], ["Ga", 0.5036, 0.9997, 0.0], ["Ga", 0.6706, 0.3344, 0.0039], ["Ga", 0.841, 0.6692, 0.9996], ["Ga", 0.8316, 0.1634, 0.001], ["N", 0.1652, 0.6721, 0.0144], ["N", 0.3395, 0.0043, 0.0131], ["N", 0.1701, 0.1721, 0.013], ["N", 0.3396, 0.4986, 0.0162], ["N", 0.4976, 0.8267, 0.0113], ["N", 0.505, 0.3357, 0.0153], ["N", 0.6728, 0.6693, 0.0124], ["N", 0.8301, 0.995, 0.0126], ["N", 0.6674, 0.1637, 0.0152], ["N", 0.8429, 0.503, 0.0127], ["N", 0.0038, 0.8383, 0.0148], ["N", 0.9987, 0.3298, 0.013], ["Ga", 0.1656, 0.6667, 0.0554], ["Ga", 0.3344, 0.0006, 0.0552], ["Ga", 0.1671, 0.1681, 0.0548], ["Ga", 0.3332, 0.4991, 0.0564], ["Ga", 0.4998, 0.8317, 0.0541], ["Ga", 0.5002, 0.3338, 0.0563], ["Ga", 0.668, 0.6682, 0.0546], ["Ga", 0.8322, 0.9987, 0.0547], ["Ga", 0.6668, 0.1657, 0.0561], ["Ga", 0.8365, 0.5018, 0.0546], ["Ga", 0.0004, 0.8339, 0.0557], ["Ga", 0.0004, 0.3336, 0.0547], ["N", 0.0, 0.5, 0.069], ["N", 0.1667, 0.8333, 0.069], ["N", 0.0, 0.0, 0.069], ["N", 0.1667, 0.3333, 0.069], ["N", 0.3333, 0.6667, 0.069], ["N", 0.3333, 0.1667, 0.069], ["N", 0.5, 0.5, 0.069], ["N", 0.6667, 0.8333, 0.069], ["N", 0.5, 0.0, 0.069], ["N", 0.6667, 0.3333, 0.069], ["N", 0.8333, 0.6667, 0.069], ["N", 0.8333, 0.1667, 0.069], ["Ga", 0.0, 0.5, 0.1107], ["Ga", 0.1667, 0.8333, 0.1107], ["Ga", 0.0, 0.0, 0.1107], ["Ga", 0.1667, 0.3333, 0.1107], ["Ga", 0.3333, 0.6667, 0.1107], ["Ga", 0.3333, 0.1667, 0.1107], ["Ga", 0.5, 0.5, 0.1107], ["Ga", 0.6667, 0.8333, 0.1107], ["Ga", 0.5, 0.0, 0.1107], ["Ga", 0.6667, 0.3333, 0.1107], ["Ga", 0.8333, 0.6667, 0.1107], ["Ga", 0.8333, 0.1667, 0.1107], ["N", 0.1667, 0.6667, 0.1243], ["N", 0.3333, 1.0, 0.1243], ["N", 0.1667, 0.1667, 0.1243], ["N", 0.3333, 0.5, 0.1243], ["N", 0.5, 0.8333, 0.1243], ["N", 0.5, 0.3333, 0.1243], ["N", 0.6667, 0.6667, 0.1243], ["N", 0.8333, 1.0, 0.1243], ["N", 0.6667, 0.1667, 0.1243], ["N", 0.8333, 0.5, 0.1243], ["N", 0.0, 0.8333, 0.1243], ["N", 1.0, 0.3333, 0.1243], ["Ga", 0.1667, 0.6667, 0.166], ["Ga", 0.3333, 1.0, 0.166], ["Ga", 0.1667, 0.1667, 0.166], ["Ga", 0.3333, 0.5, 0.166], ["Ga", 0.5, 0.8333, 0.166], ["Ga", 0.5, 0.3333, 0.166], ["Ga", 0.6667, 0.6667, 0.166], ["Ga", 0.8333, 1.0, 0.166], ["Ga", 0.6667, 0.1667, 0.166], ["Ga", 0.8333, 0.5, 0.166], ["Ga", 0.0, 0.8333, 0.166], ["Ga", 1.0, 0.3333, 0.166], ["N", 0.0, 0.5, 0.1796], ["N", 0.1667, 0.8333, 0.1796], ["N", 0.0, 0.0, 0.1796], ["N", 0.1667, 0.3333, 0.1796], ["N", 0.3333, 0.6667, 0.1796], ["N", 0.3333, 0.1667, 0.1796], ["N", 0.5, 0.5, 0.1796], ["N", 0.6667, 0.8333, 0.1796], ["N", 0.5, 0.0, 0.1796], ["N", 0.6667, 0.3333, 0.1796], ["N", 0.8333, 0.6667, 0.1796], ["N", 0.8333, 0.1667, 0.1796], ["Ga", 0.0, 0.5, 0.2213], ["Ga", 0.1667, 0.8333, 0.2213], ["Ga", 0.0, 0.0, 0.2213], ["Ga", 0.1667, 0.3333, 0.2213], ["Ga", 0.3333, 0.6667, 0.2213], ["Ga", 0.3333, 0.1667, 0.2213], ["Ga", 0.5, 0.5, 0.2213], ["Ga", 0.6667, 0.8333, 0.2213], ["Ga", 0.5, 0.0, 0.2213], ["Ga", 0.6667, 0.3333, 0.2213], ["Ga", 0.8333, 0.6667, 0.2213], ["Ga", 0.8333, 0.1667, 0.2213], ["N", 0.1667, 0.6667, 0.235], ["N", 0.3333, 1.0, 0.235], ["N", 0.1667, 0.1667, 0.235], ["N", 0.3333, 0.5, 0.235], ["N", 0.5, 0.8333, 0.235], ["N", 0.5, 0.3333, 0.235], ["N", 0.6667, 0.6667, 0.235], ["N", 0.8333, 1.0, 0.235], ["N", 0.6667, 0.1667, 0.235], ["N", 0.8333, 0.5, 0.235], ["N", 0.0, 0.8333, 0.235], ["N", 1.0, 0.3333, 0.235], ["H", 0.3333, 1.0, 0.2567], ["H", 0.1667, 0.1667, 0.2567], ["H", 0.3333, 0.5, 0.2567], ["H", 0.5, 0.8333, 0.2567], ["H", 0.6667, 0.6667, 0.2567], ["H", 0.6667, 0.1667, 0.2567], ["H", 0.8333, 0.5, 0.2567], ["H", 0.0, 0.8333, 0.2567], ["H", 1.0, 0.3333, 0.2567], ["N", 0.9933, 0.0179, 0.639], ["O", 0.7885, 0.305, 0.6922], ["O", 0.8472, 0.1751, 0.8686], ["O", 0.7727, 0.8042, 0.6846], ["O", 0.9414, 0.4437, 0.9546], ["O", 0.381, 0.6575, 0.8494], ["Si", 0.9883, 0.1613, 0.6501], ["O", 0.5348, 0.0192, 0.9602], ["N", 0.6733, 0.9789, 0.9101], ["O", 0.1621, 0.2676, 0.9581], ["Si", 0.6635, 0.0064, 0.946], ["N", 0.5592, 0.8106, 0.7911], ["Ti", 0.5139, 0.6302, 0.7768], ["O", 0.6473, 0.3131, 0.7379], ["O", 0.531, 0.6885, 0.9023], ["Si", 0.5283, 0.1727, 0.7544], ["Si", 0.221, 0.752, 0.7539], ["O", 0.444, 0.9729, 0.6348], ["Si", 0.322, 0.2813, 0.8538], ["Ti", 0.3747, 0.5547, 0.885], ["Ti", 0.7564, 0.8494, 0.7213], ["O", 0.606, 0.3962, 0.6889], ["O", 0.2285, 0.2658, 0.7683], ["O", 0.8516, 0.7308, 0.7414], ["O", 0.8754, 0.706, 0.9613], ["O", 0.0117, 0.8281, 0.692], ["O", 0.8646, 0.5505, 0.7115], ["N", 0.1559, 0.8784, 0.6368], ["O", 0.3667, 0.1645, 0.638], ["Ti", 0.5193, 0.8241, 0.8288], ["O", 0.9963, 0.9843, 0.9605], ["N", 0.0164, 0.3088, 0.9161], ["N", 0.9983, 0.4769, 0.6418], ["O", 0.3168, 0.1261, 0.8583], ["O", 0.1501, 0.1927, 0.8567], ["O", 0.1524, 0.069, 0.8105], ["Ti", 0.0259, 0.2512, 0.8797], ["Si", 0.7937, 0.3026, 0.9471], ["Si", 0.6642, 0.8197, 0.918], ["O", 0.3224, 0.5341, 0.7985], ["N", 0.1974, 0.523, 0.9732], ["O", 0.3284, 0.9987, 0.6819], ["Si", 0.01, 0.8466, 0.9503], ["O", 0.2905, 0.8457, 0.882], ["Ti", 0.5341, 0.3391, 0.6534], ["O", 0.1358, 0.3137, 0.6388], ["O", 0.5679, 0.0901, 0.8714], ["O", 0.7992, 0.8191, 0.9038], ["Ti", 0.3788, 0.6354, 0.7147], ["Ti", 0.3882, 0.9901, 0.8592], ["O", 0.8724, 0.4995, 0.7818], ["Si", 0.1263, 0.7845, 0.8108], ["Ti", 0.1846, 0.4057, 0.7656], ["Ti", 0.2275, 0.8551, 0.918], ["O", 0.1593, 0.4308, 0.8632], ["N", 0.6504, 0.5975, 0.789], ["Si", 0.9619, 0.917, 0.8953], ["N", 0.3738, 0.7826, 0.7384], ["Si", 0.7284, 0.3922, 0.7088], ["O", 0.3757, 0.0353, 0.9199], ["N", 0.6621, 0.8527, 0.9544], ["Si", 0.0201, 0.5148, 0.7902], ["Ti", 0.2123, 0.5324, 0.8284], ["O", 0.4074, 0.4175, 0.8729], ["Si", 0.3218, 0.9953, 0.6478], ["Ti", 0.51, 0.2006, 0.9343], ["Ti", 0.0463, 0.1583, 0.7198], ["Ti", 0.362, 0.355, 0.9422], ["Ti", 0.1408, 0.5022, 0.9371], ["N", 0.1069, 0.6234, 0.8189], ["O", 0.6965, 0.2481, 0.9189], ["O", 0.6238, 0.7961, 0.6346], ["O", 0.831, 0.7029, 0.6371], ["O", 0.661, 0.9248, 0.8538], ["O", 0.9199, 0.9983, 0.7351], ["O", 0.5902, 0.722, 0.7414], ["N", 0.6743, 0.3279, 0.6366], ["O", 0.3757, 0.2068, 0.9623], ["O", 0.1856, 0.8973, 0.8371], ["Si", 0.9613, 0.7175, 0.7191], ["O", 0.4718, 0.3237, 0.9171], ["O", 0.2364, 0.8371, 0.7839], ["O", 0.5332, 0.4946, 0.6376], ["O", 0.385, 0.0797, 0.7362], ["O", 0.6738, 0.9546, 0.7217], ["O", 0.2178, 0.5475, 0.6945], ["O", 0.2979, 0.6189, 0.6355], ["O", 0.06, 0.3128, 0.7386], ["O", 0.0018, 0.0802, 0.904], ["O", 0.4742, 0.4921, 0.9636], ["O", 0.5856, 0.07, 0.7634], ["Ti", 0.632, 0.6855, 0.6595], ["O", 0.999, 0.9283, 0.8616], ["Ti", 0.9854, 0.8534, 0.6537], ["Ti", 0.8256, 0.3172, 0.6541], ["N", 0.0543, 0.8633, 0.9148], ["O", 0.1567, 0.8563, 0.962], ["O", 0.1293, 0.581, 0.7622], ["O", 0.9752, 0.7649, 0.8016], ["O", 0.2001, 0.6778, 0.9251], ["Ti", 0.8247, 0.6433, 0.779], ["Si", 0.1419, 0.0237, 0.8436], ["Si", 0.6885, 0.0487, 0.8767], ["O", 0.4722, 0.2166, 0.7823], ["O", 0.9969, 0.1834, 0.6843], ["O", 0.3728, 0.3302, 0.8218], ["O", 0.4323, 0.9231, 0.8282], ["N", 0.8486, 0.1734, 0.6379], ["N", 0.1255, 0.7921, 0.7322], ["Ti", 0.9948, 0.1652, 0.9392], ["O", 0.2888, 0.4682, 0.9183], ["N", 0.8171, 0.1593, 0.9585], ["Ti", 0.1652, 0.495, 0.6566], ["O", 0.3494, 0.5147, 0.7445], ["Ti", 0.2335, 0.9847, 0.7141], ["Ti", 0.5572, 0.898, 0.7533], ["Ti", 0.3089, 0.207, 0.7926], ["O", 0.4965, 0.6437, 0.6857], ["O", 0.1835, 0.1178, 0.7118], ["O", 0.6691, 0.3126, 0.965], ["O", 0.0534, 0.3894, 0.7981]]}, "definitions": "The barrier for holes is the channel's valence edge less the insulator's, and that for electrons is the insulator's conduction edge less the channel's. By our own rule, the glass's valence edge passes over one filled level for every 20 anions, which in oxides usually puts it 0.2 to 0.7 eV under the highest, and with nitrogen can put it further. Its conduction edge passes over up to as many empty levels that are spread over fewer than ten atoms.", "run_times": ["r²SCAN and HSE06 on the channel's crystal (4 atoms): 11 s on 16 vCPUs (Intel Xeon).", "melt, quench and vibrations of the glass with PET-MAD, 6 runs (113 atoms): 1,363 to 2,914 s each on 4 vCPUs (AMD EPYC, Intel Xeon).", "r²SCAN relaxation of the glass in the DFT code, 6 runs (113 atoms): 298 to 844 s each on 16 vCPUs (Intel Xeon).", "levels of the glass in the DFT code, once with HSE06 and twice with dielectric-dependent PBE0, 6 runs (113 atoms): 553 to 2,884 s each on 16 vCPUs (AMD EPYC, Intel Xeon).", "melt and quench of the insulator on the channel with PET-MAD, 10 runs (289 atoms): 1,116 to 4,372 s each on 16 vCPUs (AMD EPYC).", "r²SCAN relaxation of the stack in the DFT code, 10 runs (379 atoms): 285 to 872 s each on 16 vCPUs (AMD EPYC, Intel Xeon)."]}